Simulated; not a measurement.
{"formula": "PdPtAg2", "space_group": "R3m", "property": "orbital make-up of the electronic states", "method": {"name": "r²SCAN, with Löwdin's projections of the states", "program": "our DFT code", "known_error": "In our tests on 61 crystals, our DFT code and VASP agreed within 0.05 eV on a centre and 1 point on a share nine times in ten, but another choice of orbitals often changes a share by 10 to 60% of itself, and typically moves a centre by 0.1 eV, or by 0.3 for an early metal's d and 0.7 for a metal's p."}, "notes": ["Our DFT code projects the states on free atoms' orbitals, made orthogonal by Löwdin's method, and our own script averages over energy, so counts and shares are approximate.", "A shell's centre is the mean energy of the middle 80% of its filled states, over all its element's atoms, and its marks are the means around their 10% and 90% points. Its count includes its share of the bonds, so a formally empty shell has one too.", "Energies are from the Fermi level, and states are counted down to −12 eV. A shell may have gaps between its marks, so its centre is a mean and needn't be a level. Weight in a distant band can pull a mark far out, and the centre too.", "Densities of states are of both spins, and are converged to about 5%, except beside narrow peaks and in dips. Those at the Fermi level are averaged over about 0.1 eV, so beside a steep edge they take in its tail.", "The rest of the states lies in shells that aren't named, such as most elements' outer s, or in no orbital, as between the atoms. Most metals' empty p shells aren't projected on, so their neighbours' counts and shares take in part of that weight.", "These states are calculated without spin–orbit coupling, which would split Pt 5d."], "values": {"filled_shells": {"Pd 4d": {"electrons_per_atom": 9.4, "centre_eV": -2.19, "lower_mark_eV": -4.4, "upper_mark_eV": -0.7}, "Pt 5d": {"electrons_per_atom": 9.1, "centre_eV": -2.77, "lower_mark_eV": -5.4, "upper_mark_eV": -0.8}, "Ag 4d": {"electrons_per_atom": 9.9, "centre_eV": -4.45, "lower_mark_eV": -5.9, "upper_mark_eV": -2.4}}, "states_at_the_fermi_level_per_eV_per_atom": 0.42, "mean_states_per_eV_per_atom_in_ranges_from_the_fermi_level": {"−1.5 to 0 eV": 1.18, "−0.3 to 0 eV": 0.44, "0 to 0.3 eV": 0.37, "0 to 1.5 eV": 0.31}, "shares_at_the_fermi_level_percent": {"Pd 4d": 41, "Pt 5d": 31, "Ag 4d": 4, "the rest": 24}, "states_at_the_fermi_level_per_eV_per_atom_of_its_element": {"Pd 4d": 0.7, "Pt 5d": 0.52, "Ag 4d": 0.036}}, "structure": {"cell": {"a": 2.8, "c": 28.244}, "sites": [["Pd", "3a", 0, 0, 0], ["Pt", "3a", 0, 0, 0.167], ["Ag", "3a", 0, 0, 0.4157], ["Ag", "3a", 0, 0, 0.5846]], "relaxed_in": "r²SCAN", "starting_structure": "a calculated one from the Alexandria database"}, "ground_state": {"method": "r²SCAN", "program": "our DFT code", "energy_above_hull_meV_per_atom": 7, "magnetic_order": "none"}, "notes_on_the_results": {"notes": ["Within 1.5 eV of the Fermi level the density of states, per eV and atom and averaged over about 0.1 eV, is highest (1.97) at −0.90 eV. Within 1.5 eV of the Fermi level it is lowest (0.28) at the upper end of that range."]}, "run_times": {"this_property": ["Our DFT code, r²SCAN single point with density of states (4 atoms, 15×15×15 k-mesh, 27×27×27 k-mesh for the density of states): 39 s on 16 vCPUs (AMD EPYC)."]}}